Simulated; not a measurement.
{"formula": "Sr2CuO2F", "space_group": "R-3m", "property": "orbital make-up of the electronic states", "method": {"name": "r²SCAN, with Löwdin's projections of the states", "program": "our DFT code", "known_error": "In our tests on 61 crystals, our DFT code and VASP agreed within 0.05 eV on a centre and 1 point on a share nine times in ten, but another choice of orbitals often changes a share by 10 to 60% of itself, and typically moves a centre by 0.1 eV, or by 0.3 for an early metal's d and 0.7 for a metal's p."}, "notes": ["Our DFT code projects the states on free atoms' orbitals, made orthogonal by Löwdin's method, and our own script averages over energy, so counts and shares are approximate.", "A shell's centre is the mean energy of the middle 80% of its filled states, over all its element's atoms, and its marks are the means around their 10% and 90% points. Its count includes its share of the bonds, so a formally empty shell has one too.", "What a shell has below the lowest energy that is counted, as in the 2s bands of N, O and F, is left out, so its count can be short.", "Energies are from the valence-band top, and states are counted down to −12 eV. A shell may have gaps between its marks, so its centre is a mean and needn't be a level. Weight in a distant band can pull a mark far out, and the centre too.", "The shares of the highest filled and the lowest empty state are means over any states that are degenerate with them. Those within 0.3 eV can differ, since a flatter band nearby can outweigh that state.", "The empty d shell of Sr is projected on for the shares, and not for the counts.", "The d shell of Sr is wide enough to take in part of the neighbours' states, so its weight in the filled states can be too high.", "The remaining notes are on the crystal's structure and ground state.", "r²SCAN binds monovalent Cu in oxides too weakly against divalent Cu and the metal, by about 0.1 eV for each Cu atom in our test against measurement. So it makes Cu₂O unstable against CuO and Cu, though the real one is stable.", "r²SCAN puts Cu's and Ag's filled d levels too high, so such a compound's gap is typically 0.8 to 1.5 eV too narrow, and can close."], "caution": "Some of these results are doubtful; see the notes after them.", "values": {"filled_shells": {"Cu 3d": {"electrons_per_atom": 9.5, "centre_eV": -1.15, "lower_mark_eV": -3.3, "upper_mark_eV": -0.1}, "O 2p": {"electrons_per_atom": 5.3, "centre_eV": -2.68, "lower_mark_eV": -4.1, "upper_mark_eV": -0.6}, "F 2p": {"electrons_per_atom": 5.8, "centre_eV": -5.19, "lower_mark_eV": -5.4, "upper_mark_eV": -4.9}}, "shares_within_0.3_eV_of_the_valence_band_top_percent": {"Cu 3d": 62, "O 2p": 32, "Sr 4d": 4, "the rest": 2}, "shares_within_0.3_eV_of_the_conduction_band_bottom_percent": {"Cu 3d": 18, "Sr 4d": 10, "O 2p": 9, "F 2p": 1, "the rest": 63}, "shares_of_the_highest_filled_state_percent": {"Cu 3d": 58, "O 2p": 37, "Sr 4d": 2, "the rest": 2}, "shares_of_the_lowest_empty_state_percent": {"Cu 3d": 20, "O 2p": 7, "Sr 4d": 4, "the rest": 69}}, "structure": {"cell": {"a": 3.944, "c": 24.417}, "sites": [["Sr", "6c", 0, 0, 0.2318], ["Cu", "3a", 0, 0, 0], ["O", "6c", 0, 0, 0.0736], ["F", "3b", 0, 0, 0.5]], "relaxed_in": "r²SCAN", "starting_structure": "a calculated one from the Open Quantum Materials Database"}, "ground_state": {"method": "r²SCAN", "program": "our DFT code", "energy_above_hull_meV_per_atom": 92, "magnetic_order": "none"}, "notes_on_the_results": {"notes": ["The rest of the states lies in shells that aren't named, such as most elements' outer s, or in no orbital, as between the atoms. At the conduction-band bottom it is so large that the named shells are a poor description. Most metals' empty p shells aren't projected on, so their neighbours' counts and shares take in part of that weight."]}, "run_times": {"this_property": ["Our DFT code, r²SCAN single point with density of states, 2 runs (6 atoms, 8×8×8 k-mesh, 16×16×16 k-mesh for the density of states): 12 to 13 s each on 16 vCPUs (AMD EPYC).", "Of these, the runs added for the analysis of the shells (methods run: r²SCAN) used 3.2 vCPU-minutes.", "Of these, the runs added for the analysis of the band edges (methods run: r²SCAN) used 3.5 vCPU-minutes.", "A calculation may also rest on runs that weren't added for it."]}}